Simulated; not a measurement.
{"formula": "KNiF3", "space_group": "Pm-3m", "property": "surface energy and band edges", "of": {"face": "(1 0 0)", "terminations": ["KF, with NiF2 at 2.01 Å beneath it as cut", "NiF2, with KF at 2.01 Å beneath it as cut"]}, "method": {"name": "r²SCAN+U (U = 2.4 eV on Ni) on a slab, with HSE06 for the band edges that are marked so", "program": "dft", "known_error": "Magnets with a gap are untested, and on ten faces of other crystals ionisation energies were on average 0.8 eV too low in r²SCAN and 0.4 eV off in HSE06, and up to 1.7 and 1.1 too low. No slab in those tests had a U."}, "notes": ["The slab was started in the crystal's magnetic order, and no other was tried at the face.", "The band edges are the crystal's own, and leave out the face's states in the gap, which either side may hold.", "The moments are sizes, for each element's outermost atoms, however deep those lie. Each is within a sphere whose radius is about 0.4 of its atom's shortest bond, so a change in that bond at the face changes the value by that alone.", "The cut breaks 24.8 K–F (2.84 Å) and 6.2 Ni–F (2.01 Å) bonds per nm², for the two new faces together.", "The slab's two sides differ, so its energy and stress are their means, and any pair of numbers is in the order of the terminations.", "With a U, the d or f electrons at a face may have several states, and no other was sought.", "The slab is bare and stoichiometric. A learned potential (PET-OMat) chose its cut and starting positions, from which r²SCAN+U relaxed it, with its middle held. A reconstruction may have been missed.", "The remaining notes are on the crystal's structure and ground state.", "In our tests on five chlorides and bromides, the gap in r²SCAN with a U was up to 1.5 eV too narrow. We have tested no fluoride, whose gap may be several eV too narrow.", "r²SCAN+U can choose the wrong magnetic order, or give one to a crystal that really has none."], "caution": "Some of these results are doubtful; see the notes after them.", "structure": {"cell": {"a": 4.016}, "sites": [["K", "1a", 0, 0, 0], ["Ni", "1b", 0.5, 0.5, 0.5], ["F", "3c", 0, 0.5, 0.5]], "relaxed_in": "r²SCAN+U (U = 2.4 eV on Ni)", "starting_structure": "a measured one from the Crystallography Open Database", "slab": {"atoms": 50, "thickness_A": 20.1, "surface_cell": {"a": 5.68, "b": 5.68, "gamma": 90.0}}}, "values": {"mean_surface_energy_J_per_m2": 0.6, "ionisation_energy_eV": [6.0, 7.36], "electron_affinity_eV": [0.88, 2.24], "ionisation_energy_hse06_eV": [6.57, 7.86], "electron_affinity_hse06_eV": [0.37, 1.66], "filled_surface_states_above_valence_top_eV": 0.15, "empty_surface_states_below_conduction_bottom_eV": 0.69, "mean_tensile_surface_stress_averaged_over_directions_N_per_m": 1.1, "outer_atoms_move_out_from_slab_middle_A": [{"K": -0.16, "F": -0.03}, {"Ni": -0.07, "F": 0.0}], "moment_within_spheres_of_topmost_atoms_μB": [{"Ni": 1.73}, {"Ni": 1.72}], "their_moment_within_spheres_in_the_crystal_μB": [{"Ni": 1.74}, {"Ni": 1.74}]}, "ground_state": {"method": "r²SCAN+U", "program": "dft", "energy_above_hull_meV_per_atom": 0, "magnetic_order": "antiferromagnetic"}, "notes_on_the_results": {"notes": ["The crystal itself has a stress across the face that comes to 0.6 N/m, so the surface stress may be off by about as much.", "The remaining notes are on the crystal's structure and ground state.", "Learned potentials relaxed some other structures of this formula and put them higher, and DFT didn't calculate them, so one may still be lower."]}, "run_times": {"this_property": ["The learned potential PET-OMat, first guess at the structure, which DFT may not use (10 atoms): 7 s on 4 vCPUs (AMD EPYC).", "The learned potential PET-OMat, screening and relaxations of candidate slabs, 3 runs (at most 96 atoms): from 55 s (1 face) to 3.2 min (7 faces) on 16 vCPUs (AMD EPYC), summing to 5.9 min.", "r²SCAN+U single point, 12 runs (spin-polarised, cell with vacuum): from 22 s (50 atoms, 16 k-points) to 1.9 min (90 atoms, 9 k-points) on 16 vCPUs (AMD EPYC), summing to 11 min.", "r²SCAN+U single point (30 atoms, 9 k-points, spin-polarised, cell with vacuum): 21 s on 4 vCPUs (AMD EPYC).", "r²SCAN+U single point, 4 runs (spin-polarised): from 6 s (10 atoms, 96 k-points) to 31 s (10 atoms, 126 k-points) on 4 vCPUs, summing to 75 s.", "r²SCAN+U relaxation in a fixed cell (30 atoms, 9 k-points, spin-polarised, cell with vacuum, 4 steps): 4 s on one H100 GPU.", "r²SCAN+U relaxation in a fixed cell, 7 runs (spin-polarised, cell with vacuum): from 24 s (50 atoms, 9 k-points, 5 steps) to 2.0 min (90 atoms, 4 k-points, 5 steps) on 16 vCPUs (AMD EPYC), summing to 7.3 min.", "r²SCAN+U single point with band energies, 4 runs (spin-polarised, cell with vacuum): from 50 s (50 atoms, 16 k-points, bands at 17 k-points) to 3.9 min (90 atoms, 9 k-points, bands at 15 k-points) on 16 vCPUs (AMD EPYC), summing to 9.2 min.", "r²SCAN+U single point with band energies (10 atoms, 4×4×4 k-mesh, bands at 1 k-point, spin-polarised): 6 s on 4 vCPUs (AMD EPYC).", "HSE06 single point (10 atoms, 4×4×4 k-mesh, spin-polarised): 9 s on 16 vCPUs (Intel Xeon).", "HSE06 single point, 4 runs (spin-polarised, cell with vacuum): from 81 s (30 atoms, 9 k-points) to 3.5 min (60 atoms, 4 k-points) on 16 vCPUs (AMD EPYC), summing to 11 min.", "Together these used 12 vCPU-hours and 4 s of an H100.", "These runs were for 4 cuts of its faces together."]}}